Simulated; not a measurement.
{"material": "ScBe5", "space_group": "P6/mmm (191)", "method": "Plane-wave PAW DFT in our DFT code, on a perfect, fully ordered crystal, which may really be disordered, or stable only at another pressure or temperature. The main method, r²SCAN, relaxed it at 0 K within its space group, and searched its primitive cell for a lower electronic or magnetic state. Its Fermi surface is in r²SCAN, PBEsol, LAK (the meta-GGA of Lebeda, Aschebrock and Kümmel) and HSE06, all from that structure and any moments, with no further search. Spin–orbit coupling is left out unless it's named. The interpolated bands were cut into sheets at a row of energies, for a thermal mean at 295 K, and Chambers's formula was summed over the electrons' semiclassical orbits on them, without magnetic breakdown. Except in any section on phonons, the scattering isn't calculated. Every state is assumed to have either the same mean free path λ or the same relaxation time, whose size then cancels from the weak-field Hall coefficient. In r²SCAN, PBEsol and LAK the sheets are the program's coarser ones, since the run with the usual ones failed. The Hall tensors for assumed scattering in r²SCAN, PBEsol and LAK, at 295 K, and any bands' parts of them, come instead from further runs, in which our own code summed the weak-field limit of Chambers's formula over the sheets' triangles, with no orbits. Those sheets were cut at the usual accuracy, though in r²SCAN, PBEsol and LAK without the program's optional refinement.", "definitions": "The Hall tensor R is that of E = (R B) × J, and is negative for electrons. Its mean is a third of its trace. The Hall density is 1/|eR|, from that mean, and counts the carriers only for a single round pocket. ρλ is the resistivity times an equal path, and its mean is that of the mean conductivity. The Hall mobility is the size of the mean R over the mean resistivity, so in an anisotropic metal it mixes directions. It's left out where the anisotropy is extreme, or puts it above the mobility for every choice of axes. The ballistic conductance is per area of the named plane. x lies along a, y in the plane of a and b, and z at right angles to both.", "tests": "Our tests, as shares of a Hall tensor's largest component (or of 0.5e-10 m³/C, if that is more), for assumed scattering: in the main method, finer meshes and sheets moved about 4,000 metals' tensors at 0 K by a median 0.3%, about one in 100 by over 10%, and the worst by 56%. Our own sum over the triangles stands in for the orbits where the usual sheets failed, where ρλ differs over tenfold between directions, or where the tensors at 0 and 295 K lie very far apart. In PBEsol, VASP with BoltzTraP2 repeated 131 cells of up to 8 atoms within a median 2.5% for equal paths and 5% for equal times, though a tenth were over about 20% off, and the worst 73%. The finer settings moved the mean transverse magnetoresistance at 100 T nm by a median 0.3% of itself and up to 20%, where it's over 0.001%. HSE06's k-mesh is twice as coarse as the others', and neither it nor the phonons' meshes were tested.", "lab_check": "Our Hall coefficients missed their lab check, which was fixed beforehand for equal paths. In 15 nonmagnetic compounds at room temperature, two of them silicides and none an aluminide, the main method's differed from the measured ones by a median 59%, with one sign wrong, and 5 of 14 elements' signs were wrong too. For equal times the compounds' differed by 57%, with no sign wrong. With the phonons' own scattering they differed by 39%, with no sign wrong, in the 14 that gave a value. Most of the measurements are of films or were read off figures, and three doubtful ones were left out. Other studies of three of our worst misses, which we looked for only afterwards, differ from those used by up to tenfold and lie nearer to ours, so these figures may overstate our errors up to twofold.", "series": ["Crystals in P6/mmm with 2+3 Be and 1 X in the primitive cell: Hall coefficients"], "with_the_phonons'_scattering": "Its phonons weren't calculated, so its stability is unchecked too.", "Hall_coefficient_at_295_K_for_assumed_scattering_1e-10_m3_C": {"r²SCAN": {"equal_mean_free_paths": {"field along a": 2.35, "field along c": 0.201, "mean": 1.64}, "equal_relaxation_times": {"field along a": 2.04, "field along c": 0.934, "mean": 1.67}}, "PBEsol": {"equal_mean_free_paths": {"field along a": 2.22, "field along c": 0.078, "mean": 1.51}, "equal_relaxation_times": {"field along a": 1.99, "field along c": 0.999, "mean": 1.66}}, "LAK": {"equal_mean_free_paths": {"field along a": 2.35, "field along c": 0.088, "mean": 1.6}, "equal_relaxation_times": {"field along a": 2.12, "field along c": 0.815, "mean": 1.68}}, "HSE06": {"equal_mean_free_paths": {"field along a": 2.45, "field along c": 0.155, "mean": 1.69}, "equal_relaxation_times": {"field along a": 2.29, "field along c": 0.812, "mean": 1.8}}}, "its_mean_for_equal_paths": {"sign": "All 4 methods with a value have it positive, though they share that assumption.", "range_across_methods_1e-10_m3_C": 0.18, "as_percent_of_their_mean_size": 11.0}, "from_that_mean": {"r²SCAN": {"sign": "as of holes", "Hall_density_1e22_per_cm3": 3.81, "Hall_density_per_atom": 0.397, "Hall_mobility_for_each_nm_of_path_cm2_V_s": 1.4}, "PBEsol": {"sign": "as of holes", "Hall_density_1e22_per_cm3": 4.14, "Hall_density_per_atom": 0.431, "Hall_mobility_for_each_nm_of_path_cm2_V_s": 1.28}, "LAK": {"sign": "as of holes", "Hall_density_1e22_per_cm3": 3.9, "Hall_density_per_atom": 0.406, "Hall_mobility_for_each_nm_of_path_cm2_V_s": 1.35}, "HSE06": {"sign": "as of holes", "Hall_density_1e22_per_cm3": 3.7, "Hall_density_per_atom": 0.385, "Hall_mobility_for_each_nm_of_path_cm2_V_s": 1.43}}, "by_band_in_r²SCAN_for_equal_paths": {"about": "The bands near the Fermi level, upwards in energy, but for those with next to no part. Two that a screw axis sticks together on a face of the zone count as one.", "bands": [{"percent_of_the_conductivity": 0.1, "part_of_the_mean_Hall_coefficient_1e-10_m3_C": 0.045}, {"percent_of_the_conductivity": 32.5, "part_of_the_mean_Hall_coefficient_1e-10_m3_C": 1.93}, {"percent_of_the_conductivity": 67.4, "part_of_the_mean_Hall_coefficient_1e-10_m3_C": -0.329}, {"percent_of_the_conductivity": 0.0, "part_of_the_mean_Hall_coefficient_1e-10_m3_C": -0.006}]}, "magnetoresistance": {"about": "The rise of the resistivity in a field, in % and to no finer than 0.001, for equal paths. It depends only on the field times the path. A mean is over fields and currents along x, y and z. These values have no lab check.", "transverse_mean": {"r²SCAN": {"100 T nm": 1.6, "1000 T nm": 34.0}, "PBEsol": {"100 T nm": 1.6, "1000 T nm": 34.0}, "LAK": {"100 T nm": 1.5, "1000 T nm": 34.0}, "HSE06": {"100 T nm": 1.5, "1000 T nm": 34.0}}, "longitudinal_mean": {"r²SCAN": {"100 T nm": 0.64, "1000 T nm": 14.0}, "PBEsol": {"100 T nm": 0.63, "1000 T nm": 15.0}, "LAK": {"100 T nm": 0.63, "1000 T nm": 14.0}, "HSE06": {"100 T nm": 0.62, "1000 T nm": 14.0}}, "in_r²SCAN_at_100_T_nm": {"field along x": {"current along x": 0.71, "current along y": 1.3, "current along z": 0.74}, "field along y": {"current along x": 1.3, "current along y": 0.72, "current along z": 0.74}, "field along z": {"current along x": 2.7, "current along y": 2.7, "current along z": 0.49}}}, "Fermi_surface": {"r²SCAN": {"rho_lambda_1e-16_ohm_m2": {"along a": 11.8, "along c": 11.5, "mean": 11.7}, "mean_speed_1e5_m_s": 7.03, "ballistic_conductance_1e15_S_m2": {"(0001)": 0.584, "(10-10)": 0.6, "(11-20)": 0.624, "(10-11)": 0.657}}, "PBEsol": {"rho_lambda_1e-16_ohm_m2": {"along a": 11.9, "along c": 11.6, "mean": 11.8}, "mean_speed_1e5_m_s": 6.27, "ballistic_conductance_1e15_S_m2": {"(0001)": 0.58, "(10-10)": 0.597, "(11-20)": 0.621, "(10-11)": 0.651}}, "LAK": {"rho_lambda_1e-16_ohm_m2": {"along a": 11.9, "along c": 11.6, "mean": 11.8}, "mean_speed_1e5_m_s": 7.29, "ballistic_conductance_1e15_S_m2": {"(0001)": 0.581, "(10-10)": 0.595, "(11-20)": 0.618, "(10-11)": 0.652}}, "HSE06": {"rho_lambda_1e-16_ohm_m2": {"along a": 11.9, "along c": 11.6, "mean": 11.8}, "mean_speed_1e5_m_s": 8.17, "ballistic_conductance_1e15_S_m2": {"(0001)": 0.579, "(10-10)": 0.593, "(11-20)": 0.618, "(10-11)": 0.65}}}, "at_0_K": {"Hall_coefficient_1e-10_m3_C": {"r²SCAN": {"equal_mean_free_paths": {"field along a": 2.4, "field along c": 0.554, "mean": 1.79}, "equal_relaxation_times": {"field along a": 2.04, "field along c": 0.985, "mean": 1.69}}}, "largest_change_of_a_component_with_finer_meshes_and_sheets_in_r²SCAN": {"equal_mean_free_paths": {"1e-10_m3_C": 0.003, "percent_of_the_largest_component": 0.1}, "equal_relaxation_times": {"1e-10_m3_C": 0.005, "percent_of_the_largest_component": 0.2}}}, "copper_calculated_likewise": {"Hall_coefficient_at_295_K_1e-10_m3_C": {"with_the_phonons'_scattering": {"r²SCAN": -0.399, "PBEsol": -0.389, "RPBE": -0.477}, "equal_mean_free_paths": {"r²SCAN": -0.357, "PBEsol": -0.358, "LAK": -0.35, "HSE06": -0.375}, "equal_relaxation_times": {"r²SCAN": -0.452, "PBEsol": -0.453, "LAK": -0.444, "HSE06": -0.472}}, "transverse_magnetoresistance_at_100_T_nm_percent": {"r²SCAN": 0.027, "PBEsol": 0.027, "LAK": 0.027, "HSE06": 0.028}}, "structure_in_r²SCAN": {"conventional_cell": {"lengths_A": [4.5296, 4.5296, 3.5146], "angles_deg": [90.0, 90.0, 120.0]}, "primitive_vectors_A": [[4.5296, 0.0, 0.0], [-2.2648, 3.9228, 0.0], [0.0, 0.0, 3.5146]], "fractional_sites": [["Sc", 0.0, 0.0, 0.0], ["Be", 0.3333, 0.6667, 0.0], ["Be", 0.6667, 0.3333, 0.0], ["Be", 0.5, 0.0, 0.5], ["Be", 0.0, 0.5, 0.5], ["Be", 0.5, 0.5, 0.5]]}, "run_times": ["r²SCAN relaxation of the crystal, with a search for lower electronic states, in our DFT code (6 atoms): 35 s on 32 vCPUs (Intel Xeon).", "r²SCAN Fermi sheets at 295 K, with their orbits in a magnetic field, in our DFT code, in which at least one calculation stopped for want of memory: 53 s on 16 vCPUs (AMD EPYC).", "r²SCAN Fermi sheets at 295 K, with their orbits in a magnetic field, in our DFT code (6 atoms): 94 s on 16 vCPUs (AMD EPYC 9755).", "r²SCAN Fermi sheets at 0 K, with their orbits in a magnetic field, in our DFT code, 2 runs (6 atoms): 22 to 37 s each on 16 vCPUs (AMD EPYC, Intel Xeon).", "PBEsol Fermi sheets at 295 K, with their orbits in a magnetic field, in our DFT code, in which at least one calculation stopped for want of memory: 79 s on 16 vCPUs (Intel Xeon).", "PBEsol Fermi sheets at 295 K, with their orbits in a magnetic field, in our DFT code (6 atoms): 46 s on 16 vCPUs (Intel Xeon).", "LAK Fermi sheets at 295 K, with their orbits in a magnetic field, in our DFT code, in which at least one calculation stopped for want of memory: 105 s on 16 vCPUs (Intel Xeon).", "LAK Fermi sheets at 295 K, with their orbits in a magnetic field, in our DFT code (6 atoms): 27 s on 16 vCPUs (Intel Xeon).", "HSE06 Fermi sheets at 295 K, with their orbits in a magnetic field, in our DFT code (6 atoms): 449 s on 16 vCPUs (Intel Xeon).", "r²SCAN Fermi sheets at 295 K, for the sum over their triangles, in our DFT code (6 atoms): 25 s on 16 vCPUs (AMD EPYC).", "PBEsol Fermi sheets at 295 K, for the sum over their triangles, in our DFT code (6 atoms): 34 s on 16 vCPUs (Intel Xeon).", "LAK Fermi sheets at 295 K, for the sum over their triangles, in our DFT code (6 atoms): 35 s on 16 vCPUs (AMD EPYC)."]}